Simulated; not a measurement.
{"formula": "Ba2LaSbO6", "space_group": "R-3", "property": "Seebeck coefficient against doping and temperature", "of": {"carriers": "electrons"}, "method": {"name": "Boltzmann equation at a constant relaxation time, on HSE06's bands with spin–orbit coupling, as our own script fitted them to its levels and r²SCAN's", "program": "The DFT code and BoltzTraP2 26.3.1"}, "notes": ["BoltzTraP2 interpolated the bands from 317 k-points that symmetry leaves distinct, and misses further points near the edges by about 1 meV.", "Each mass is that of one parabolic band with as many electrons and the same conductivity or Seebeck coefficient.", "The values without an axis are for grains of all orientations side by side.", "While one sign of carrier conducts, the coefficient depends on how the relaxation time changes with energy, and not on its length. The second set of values has scattering in proportion to the density of states, which in doped crystals missed measurements by more, nearly always falling short, and sometimes had the wrong sign.", "The highest power factor is sought among the dopings of 10¹⁷ to 10²¹ per cm³ that give the coefficient the carriers' own sign, and leave the Fermi level within 0.5 eV of the gap.", "Doping only moves the Fermi level in the static crystal's bands, which is crude at 10²¹ per cm³. Phonon drag and polarons are left out, and whether the crystal can be so doped or so heated isn't calculated.", "The remaining notes are on the crystal's structure and ground state.", "The gap in r²SCAN is typically 20 to 30% too narrow, by our tests."], "caution": "Some of these results are doubtful; see the notes after them.", "structure": {"cell": {"a": 6.14, "c": 14.852}, "sites": [["Ba", "6c", 0, 0, 0.2517], ["La", "3a", 0, 0, 0], ["Sb", "3b", 0, 0, 0.5], ["O", "18f", 0.031, 0.4669, 0.2441]], "relaxed_in": "r²SCAN", "starting_structure": "a calculated one from the Materials Project"}, "values": {"net_doping_per_cm3": [1e+18, 1e+19, 1e+20, 1e+21], "seebeck_coefficient_microvolt_per_K": {"300 K": [-451, -269, -137, -43], "600 K": [-596, -400, -220, -84], "900 K": [-666, -469, -278, -117]}, "seebeck_coefficient_with_scattering_by_density_of_states_microvolt_per_K": {"300 K": [-340, -154, -50, -13], "600 K": [-470, -277, -119, -31], "900 K": [-553, -357, -177, -52]}, "seebeck_coefficient_by_axis_microvolt_per_K": {"a": {"300 K": [-452, -269, -137, -43], "600 K": [-597, -401, -221, -84], "900 K": [-667, -469, -278, -117]}, "c": {"300 K": [-450, -267, -136, -43], "600 K": [-595, -399, -220, -84], "900 K": [-665, -468, -277, -116]}}, "conductivity_over_relaxation_time_1e18_per_ohm_m_s": {"300 K": [0.059, 0.58, 5.3, 40], "600 K": [0.051, 0.5, 4.8, 38], "900 K": [0.045, 0.44, 4.3, 36]}, "conductivity_over_relaxation_time_by_axis_1e18_per_ohm_m_s": {"a": {"300 K": [0.058, 0.58, 5.3, 40], "600 K": [0.051, 0.51, 4.8, 39], "900 K": [0.045, 0.45, 4.3, 36]}, "c": {"300 K": [0.059, 0.58, 5.2, 39], "600 K": [0.05, 0.5, 4.8, 38], "900 K": [0.044, 0.44, 4.3, 35]}}, "fermi_level_above_the_conduction_band_bottom_eV": {"300 K": [-0.06, 0.01, 0.1, 0.29], "600 K": [-0.2, -0.08, 0.06, 0.28], "900 K": [-0.37, -0.19, 0.0, 0.25]}, "conductivity_mass_in_electron_masses": {"300 K": [0.48, 0.49, 0.53, 0.71], "600 K": [0.56, 0.56, 0.59, 0.74], "900 K": [0.63, 0.63, 0.65, 0.79]}, "seebeck_mass_in_electron_masses": {"300 K": [0.72, 0.79, 1.2, 1.4], "600 K": [1.1, 1.1, 1.2, 1.5], "900 K": [1.3, 1.3, 1.3, 1.5]}, "highest_power_factor_over_relaxation_time_1e10_W_per_m_K2_s": {"300 K": 10, "600 K": 29, "900 K": 50}, "doping_at_that_power_factor_per_cm3": {"300 K": 2e+20, "600 K": 4e+20, "900 K": 7e+20}, "seebeck_coefficient_at_that_power_factor_microvolt_per_K": {"300 K": -111, "600 K": -128, "900 K": -142}, "gap_of_these_bands_eV": 5.86}, "ground_state": {"method": "r²SCAN", "program": "dft", "energy_above_hull_meV_per_atom": 0, "magnetic_order": "none"}, "notes_on_the_results": {"notes": ["The bands are r²SCAN's, corrected by a fit to HSE06's own levels at 51 k-points. Near the edges the fit misses a point that is left out of it by about 4 meV, on average.", "The bands have a gap of 5.86 eV, against a gap of 4.92 eV in r²SCAN with spin–orbit coupling. HSE06 places f bands only roughly, so these results would be unreliable if the narrow f bands of La lay near a band edge, which this calculation doesn't tell.", "Within 0.3 eV of their bottom, the conduction bands have minima at Γ (one valley) and at the zone-boundary point k = (0, 0.5, 1) (3 valleys, 0.07 eV higher). Here k is in the reciprocal axes of the conventional cell. Valleys with a barrier of under 15 meV between them count as one."], "on_the_method": {"known_error": "In our only tests with gaps over 1 eV in r²SCAN, on three oxides and TiCoSb, whose gaps reach 2.2 eV, it fell short of all 14 measured coefficients, typically by a third."}}, "run_times": {"this_property": ["r²SCAN+SOC single point with band energies, 7 runs (10 atoms, 4×4×4 k-mesh): from 6 s (bands at 6 k-points) to 26 s (bands at 143 k-points) on 16 vCPUs (AMD EPYC), summing to 1.7 min.", "Gaussian-process model of a hybrid's correction to the bands, 3 runs: 2 to 4 s each on 4 vCPUs (AMD EPYC), summing to 9 s.", "HSE06+SOC single point with band energies, 2 runs (10 atoms, 3×3×3 k-mesh, light settings): 77 s (bands at 20 k-points) and 2.1 min (bands at 25 k-points) on 16 vCPUs (AMD EPYC).", "BoltzTraP2, band interpolation and Boltzmann transport (10 atoms, 15 bands, 317 irreducible k-points): 5 s on 4 vCPUs (AMD EPYC).", "BoltzTraP2, band interpolation and search for valleys (10 atoms, 15 bands, 317 irreducible k-points): 3 s on 4 vCPUs (AMD EPYC).", "Together these used 82 vCPU-minutes."]}}